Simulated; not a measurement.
{"formula": "KBrF2", "space_group": "R-3m", "property": "orbital make-up of the electronic states", "method": {"name": "r²SCAN, with Löwdin's projections of the states", "program": "our DFT code", "known_error": "In our tests on 61 crystals, our DFT code and VASP agreed within 0.05 eV on a centre and 1 point on a share nine times in ten, but another choice of orbitals often changes a share by 10 to 60% of itself, and typically moves a centre by 0.1 eV, or by 0.3 for an early metal's d and 0.7 for a metal's p."}, "notes": ["Our DFT code projects the states on free atoms' orbitals, made orthogonal by Löwdin's method, and our own script averages over energy, so counts and shares are approximate.", "A shell's centre is the mean energy of the middle 80% of its filled states, over all its element's atoms, and its marks are the means around their 10% and 90% points. Its count includes its share of the bonds, so a formally empty shell has one too.", "What a shell has below the lowest energy that is counted, as in the 2s bands of N, O and F, is left out, so its count can be short.", "Energies are from the valence-band top, and states are counted down to −12 eV, or −17 for K 3p. A shell may have gaps between its marks, so its centre is a mean and needn't be a level. Weight in a distant band can pull a mark far out, and the centre too.", "The shares of the highest filled and the lowest empty state are means over any states that are degenerate with them. Those within 0.3 eV can differ, since a flatter band nearby can outweigh that state.", "The rest of the states lies in shells that aren't named, such as most elements' outer s, or in no orbital, as between the atoms. Most metals' empty p shells aren't projected on, so their neighbours' counts and shares take in part of that weight.", "These states are calculated without spin–orbit coupling, which would split Br 4p.", "The remaining notes are on the crystal's structure and ground state.", "The gap of a halide in r²SCAN is typically 25 to 35% too narrow, by our tests."], "values": {"filled_shells": {"K 3p": {"electrons_per_atom": 6.0, "centre_eV": -11.2, "lower_mark_eV": -11.3, "upper_mark_eV": -11.1}, "Br 4p": {"electrons_per_atom": 4.6, "centre_eV": -1.46, "lower_mark_eV": -5.1, "upper_mark_eV": -0.1}, "F 2p": {"electrons_per_atom": 5.5, "centre_eV": -3.24, "lower_mark_eV": -5.1, "upper_mark_eV": -1.7}}, "shares_within_0.3_eV_of_the_valence_band_top_percent": {"Br 4p": 79, "F 2p": 21}, "shares_within_0.3_eV_of_the_conduction_band_bottom_percent": {"Br 4p": 53, "F 2p": 24, "the rest": 23}, "shares_of_the_highest_filled_state_percent": {"Br 4p": 79, "F 2p": 21}, "shares_of_the_lowest_empty_state_percent": {"Br 4p": 50, "F 2p": 22, "the rest": 29}}, "structure": {"cell": {"a": 4.322, "c": 17.709}, "sites": [["K", "3a", 0, 0, 0], ["Br", "3b", 0, 0, 0.5], ["F", "6c", 0, 0, 0.3882]], "relaxed_in": "r²SCAN", "starting_structure": "a calculated one from the Open Quantum Materials Database"}, "ground_state": {"method": "r²SCAN", "program": "our DFT code", "energy_above_hull_meV_per_atom": 0, "magnetic_order": "none"}, "notes_on_the_results": {"notes": ["The highest energy at which K 3p holds most of the states is −11.12 eV, and the next band begins 5.15 eV above that."]}, "run_times": {"this_property": ["Our DFT code, r²SCAN single point with density of states (4 atoms, 7×7×7 k-mesh, 15×15×15 k-mesh for the density of states): 14 s on 4 vCPUs (Intel Xeon)."]}}